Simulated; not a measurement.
{"formula": "Zr5TiRu4", "space_group": "P4/mmm", "property": "Bader charges", "method": {"name": "r²SCAN, with Bader's analysis of the density", "program": "our DFT code", "known_error": "In our tests on over 100 crystals, our DFT code's and VASP's mean charges of an element differed by 0.01 e in the median, and by about 0.3 e at most, in perchlorates, where our DFT code's match a calculation with all the electrons."}, "notes": ["Sites are numbered by element in the order of the structure's list, and are given only where an element's atoms differ by 0.05 e or more.", "A Bader charge is not an oxidation state: in a salt it's usually smaller, and in an alloy it also counts how the atoms share the space.", "Our own script averages the atoms' charges, and gives any maximum of the density on a bond between two like atoms of a non-metal or metalloid to those atoms.", "Electrons between the atoms, as in an electride, count as an atom's unless the density has a maximum there.", "The remaining notes are on the crystal's structure and ground state.", "r²SCAN can give a metal moments that are too large, or that the real one lacks, and can choose the wrong order."], "structure": {"cell": {"a": 3.272, "c": 16.732}, "sites": [["Zr", "1a", 0, 0, 0], ["Zr", "2g", 0, 0, 0.195], ["Zr", "2g", 0, 0, 0.3892], ["Ti", "1d", 0.5, 0.5, 0.5], ["Ru", "2h", 0.5, 0.5, 0.0973], ["Ru", "2h", 0.5, 0.5, 0.2914]], "relaxed_in": "r²SCAN", "starting_structure": "a calculated one from the Alexandria database"}, "values": {"mean_charges_e": {"Zr": 1.3, "Ti": -0.02, "Ru": -1.62}, "charges_of_unlike_sites_e": {"Zr1": 1.56, "Zr2": 1.55, "Zr3": 0.91, "Ru1": -1.56, "Ru2": -1.67}, "mean_basin_volumes_Å3": {"Zr": 14.6, "Ti": 17.7, "Ru": 22.2}}, "ground_state": {"method": "r²SCAN", "program": "our DFT code", "energy_above_hull_meV_per_atom": 35, "magnetic_order": "antiferromagnetic"}, "run_times": {"this_property": ["Our DFT code, r²SCAN single point with Bader charges (20 atoms, 512 k-points, spin-polarised): 93 s on 16 vCPUs (AMD EPYC)."]}}